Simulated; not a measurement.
{"formula": "CaB2Se6", "space_group": "Cmce", "property": "electric field gradients and quadrupole couplings", "method": {"name": "r²SCAN+rVV10", "program": "dft", "known_error": "In our tests on 74 crystals, 83 quadrupole couplings of various elements lay typically 10% from the measured ones, and within 25% four times in five, though small ones can be far off."}, "notes": ["The gradients are for atoms at rest. Vzz is the tensor's principal value of largest size. A coupling is the size of eQVzz/h, for the isotope's tabulated quadrupole moment Q (Stone, IAEA, INDC(NDS)-0833, 2021). A site's number counts its element's sites in the structure's order.", "The remaining notes are on the crystal's structure and ground state.", "The gap in r²SCAN+rVV10 is typically 20 to 30% too narrow, by our tests."], "caution": "Some of these results are doubtful; see the notes after them.", "structure": {"cell": {"a": 12.741, "b": 6.591, "c": 10.043}, "sites": [["Ca", "4a", 0, 0, 0], ["B", "8d", 0.3949, 0, 0], ["Se", "8f", 0, 0.0974, 0.3536], ["Se", "16g", 0.1886, 0.223, 0.5881]], "relaxed_in": "r²SCAN+rVV10", "starting_structure": "a guess, made by putting other elements into another crystal's structure, and relaxing or resizing it with learned potentials"}, "values": {"sites": {"Ca": {"Vzz_1e21_V_per_m2": 2.46, "asymmetry": 0.44, "isotope": "43Ca", "quadrupole_coupling_size_MHz": 2.42, "highest_NQR_line_MHz": 0.509}, "B": {"Vzz_1e21_V_per_m2": -0.31, "asymmetry": 0.93, "Vzz_axis": "at 32° to its shortest bond (to Se)", "isotope": "11B", "quadrupole_coupling_size_MHz": 0.301, "highest_NQR_line_MHz": 0.171}, "Se1": {"Vzz_1e21_V_per_m2": -25.8, "asymmetry": 0.33}, "Se2": {"Vzz_1e21_V_per_m2": 48.4, "asymmetry": 0.81}}}, "ground_state": {"method": "r²SCAN+rVV10", "program": "dft", "energy_above_hull_meV_per_atom": 55, "magnetic_order": "none"}, "notes_on_the_results": {"notes": ["By Löwdin's projections, B's p orbital along the axis of Vzz holds 0.82 electrons, and the two across it 0.77 each on average. These counts move charge from anions to cations, so they compare only between sites with like neighbours, and to about 0.03 electron. In our tests an imbalance of under 0.2 electron followed the gradient poorly.", "Where the asymmetry is near 1, Vzz's sign and axis say little."]}, "run_times": {"this_property": ["r²SCAN+rVV10 single point with electric field gradients (18 atoms, 108 k-points): 13 s on 16 vCPUs (AMD EPYC).", "r²SCAN+rVV10 single point (18 atoms, 108 k-points): 19 s on 16 vCPUs (AMD EPYC).", "Together these used 8.5 vCPU-minutes."]}}